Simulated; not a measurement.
{"formula": "W3MoSe4S4", "space_group": "P-6m2", "property": "spin–orbit splittings at the band edges", "method": {"name": "r²SCAN with spin–orbit coupling", "program": "dft", "known_error": "In our tests on 11 semiconductors with no atom heavier than tellurium, r²SCAN's split-off energies were typically 5% under the measured ones (in Carrier and Wei, arXiv:cond-mat/0403409), while its gaps are usually too narrow, and its spin splittings have had only one test against measurement (Sakano et al., arXiv:1205.3005)."}, "notes": ["The bands, and so the gap, were made self-consistent with spin–orbit coupling, with no atom moved.", "The remaining notes are on the crystal's structure and ground state.", "With spin–orbit coupling a gap in r²SCAN+rVV10 is usually too narrow, so it needn't be nearer the real one than the gap without."], "caution": "The crystal's structure or ground state is in some doubt; see the notes after the results.", "structure": {"cell": {"a": 3.234, "c": 25.606}, "sites": [["W", "1a", 0, 0, 0], ["W", "2h", "1/3", "2/3", 0.2504], ["Mo", "1b", 0, 0, 0.5], ["Se", "2g", 0, 0, 0.1844], ["Se", "2g", 0, 0, 0.3164], ["S", "2h", "1/3", "2/3", 0.0602], ["S", "2h", "1/3", "2/3", 0.44]], "relaxed_in": "r²SCAN+rVV10", "starting_structure": "a calculated one from the Alexandria database"}, "values": {"r²SCAN_gap_without_the_coupling_eV": 0.55, "r²SCAN_gap_with_the_coupling_eV": 0.42, "valence_top_at": "K", "conduction_bottom_at": "K", "valence_spin_splitting_meV": 440, "conduction_spin_splitting_meV": 3}, "ground_state": {"method": "r²SCAN+rVV10", "program": "dft", "energy_above_hull_meV_per_atom": 29, "magnetic_order": "none"}, "notes_on_the_results": {"notes": ["Without the coupling, neither edge is a threefold level that lies clear of the other bands, so no split-off energy is given.", "Spins at the valence edge: the next level's spin isn't opposed to the edge's. The edge and the nearest level with an opposed spin lie 436 meV apart, with their spins along [0 0 1]. The edge is a valley away from the k-points at which time reversal makes them meet, so it has no linear coefficient.", "Spins at the conduction edge: the band's two branches lie 3.1 meV apart. The edge is a valley away from the k-points at which time reversal makes them meet, so it has no linear coefficient.", "The remaining notes are on the crystal's structure and ground state.", "The crystal's relaxation moved far from the starting structure.", "The crystal's relaxation began in space group P3m1 with 12 atoms in the primitive cell, and ended within 0.03 Å of the higher symmetry of space group P-6m2.", "Another structure of this formula, one from the Materials Project in space group P3m1, lies 15 meV per atom below the crystal.", "At its size, the gap in r²SCAN+rVV10 is typically 20 to 40% too narrow, by our tests, and can be under half the real one."]}, "run_times": {"this_property": ["r²SCAN single point, 2 runs (12 atoms): 15 s (49 k-points) and 37 s (288 k-points) on 4 vCPUs (Intel Xeon).", "r²SCAN single point with band energies (12 atoms, 200 k-points, bands at 91 k-points): 19 s on 16 vCPUs (Intel Xeon).", "r²SCAN single point with band energies, 2 runs (12 atoms, 200 k-points): 37 s (bands at 25 k-points) and 45 s (bands at 21 k-points) on 4 vCPUs (Intel Xeon).", "r²SCAN+SOC single point with band energies (12 atoms, 162 k-points, with a search for the band edges over many further k-points): 32 s on 16 vCPUs (Intel Xeon).", "Together these used 23 vCPU-minutes."]}}